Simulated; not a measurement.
{"formula": "Sr3CaS4", "space_group": "Cmmm", "property": "Seebeck coefficient against doping and temperature", "of": {"carriers": "holes"}, "method": {"name": "Boltzmann equation at a constant relaxation time, on HSE06's bands with spin–orbit coupling, as our own script fitted them to its levels and r²SCAN's", "program": "The DFT code and BoltzTraP2 26.3.1", "known_error": "In our only tests with gaps over 1 eV in r²SCAN, on three oxides and TiCoSb, whose gaps reach 2.2 eV, it fell short of all 14 measured coefficients, typically by a third."}, "notes": ["BoltzTraP2 interpolated the bands from 196 k-points that symmetry leaves distinct, and misses further points near the edges by about 1 meV.", "Each mass is that of one parabolic band with as many holes and the same conductivity or Seebeck coefficient.", "The values without an axis are for grains of all orientations side by side.", "While one sign of carrier conducts, the coefficient depends on how the relaxation time changes with energy, and not on its length. The second set of values has scattering in proportion to the density of states, which in doped crystals missed measurements by more, nearly always falling short, and sometimes had the wrong sign.", "Doping only moves the Fermi level in the static crystal's bands, which is crude at 10²¹ per cm³. Phonon drag and polarons are left out, and whether the crystal can be so doped or so heated isn't calculated.", "The remaining notes are on the crystal's structure and ground state.", "The gap in r²SCAN+rVV10 is typically 20 to 30% too narrow, by our tests."], "caution": "Some of these results are doubtful; see the notes after them.", "values": {"net_doping_per_cm3": [1e+18, 1e+19, 1e+20, 1e+21], "seebeck_coefficient_microvolt_per_K": {"300 K": [529, 333, 158, 62], "600 K": [647, 450, 261, 114], "900 K": [716, 518, 324, 153]}, "seebeck_coefficient_with_scattering_by_density_of_states_microvolt_per_K": {"300 K": [461, 267, 97, 30], "600 K": [564, 367, 182, 58], "900 K": [630, 432, 240, 85]}, "seebeck_coefficient_by_axis_microvolt_per_K": {"a": {"300 K": [529, 333, 158, 63], "600 K": [647, 450, 261, 115], "900 K": [715, 517, 323, 151]}, "b": {"300 K": [529, 333, 158, 63], "600 K": [646, 449, 260, 113], "900 K": [714, 516, 322, 150]}, "c": {"300 K": [528, 332, 159, 61], "600 K": [647, 450, 261, 114], "900 K": [718, 521, 327, 158]}}, "conductivity_over_relaxation_time_1e18_per_ohm_m_s": {"300 K": [0.031, 0.31, 2.9, 25], "600 K": [0.028, 0.28, 2.7, 25], "900 K": [0.026, 0.26, 2.5, 23]}, "conductivity_over_relaxation_time_by_axis_1e18_per_ohm_m_s": {"a": {"300 K": [0.032, 0.31, 3.0, 26], "600 K": [0.028, 0.28, 2.7, 25], "900 K": [0.026, 0.26, 2.5, 24]}, "b": {"300 K": [0.031, 0.31, 2.9, 25], "600 K": [0.028, 0.27, 2.7, 24], "900 K": [0.025, 0.25, 2.5, 23]}, "c": {"300 K": [0.032, 0.31, 2.9, 26], "600 K": [0.028, 0.28, 2.7, 25], "900 K": [0.026, 0.26, 2.6, 24]}}, "fermi_level_below_the_valence_band_top_eV": {"300 K": [-0.09, -0.03, 0.05, 0.21], "600 K": [-0.25, -0.13, 0.0, 0.19], "900 K": [-0.43, -0.25, -0.07, 0.16]}, "conductivity_mass_in_electron_masses": {"300 K": [0.9, 0.9, 0.96, 1.1], "600 K": [1.0, 1.0, 1.0, 1.1], "900 K": [1.1, 1.1, 1.1, 1.2]}, "seebeck_mass_in_electron_masses": {"300 K": [1.3, 1.3, 1.4, 2.1], "600 K": [1.6, 1.6, 1.7, 2.1], "900 K": [1.9, 1.9, 1.9, 2.1]}, "highest_power_factor_over_relaxation_time_1e10_W_per_m_K2_s": {"300 K": 10, "600 K": 32, "900 K": 55}, "doping_at_that_power_factor_per_cm3": {"300 K": 9e+20, "600 K": 1e+21, "900 K": 1e+21}, "seebeck_coefficient_at_that_power_factor_microvolt_per_K": {"300 K": 67, "600 K": 114, "900 K": 153}, "with_a_coefficient_of_at_least_100_microvolt_per_K": {"highest_power_factor_over_relaxation_time_1e10_W_per_m_K2_s": {"300 K": 8.9}, "doping_at_that_power_factor_per_cm3": {"300 K": 3e+20}, "seebeck_coefficient_at_that_power_factor_microvolt_per_K": {"300 K": 100}}, "gap_of_these_bands_eV": 3.37}, "structure": {"cell": {"a": 8.396, "b": 11.869, "c": 4.196}, "sites": [["Sr", "2a", 0, 0, 0], ["Sr", "4f", 0.25, 0.25, 0.5], ["Ca", "2b", 0.5, 0, 0], ["S", "4h", 0.2587, 0, 0.5], ["S", "4i", 0, 0.2545, 0]], "relaxed_in": "r²SCAN+rVV10", "starting_structure": "a calculated one from the Materials Project"}, "ground_state": {"method": "r²SCAN+rVV10", "program": "dft", "energy_above_hull_meV_per_atom": 14, "magnetic_order": "none"}, "notes_on_the_results": {"notes": ["The bands are r²SCAN's, corrected by a fit to HSE06's own levels at 43 k-points. Near the edges the fit misses a point that is left out of it by about 1 meV, on average.", "The bands have a gap of 3.37 eV, against a gap of 2.81 eV in r²SCAN with spin–orbit coupling.", "Within 0.3 eV of their top, the valence bands have maxima at Γ (one valley, shared by 2 bands) and at Γ (one valley, 0.12 eV lower).", "The highest power factor is sought among the dopings of 10¹⁷ to 10²¹ per cm³ that give the coefficient the carriers' own sign, and leave the Fermi level within 0.5 eV of the gap. At 600 and 900 K it is still rising at one of those limits. At 300 K its coefficient is under 100 μV/K in size, so the carriers' own conduction of heat would leave a poor thermoelectric."]}, "run_times": {"this_property": ["r²SCAN single point, 2 runs (8 atoms): 10 s (54 k-points) and 10 s (225 k-points) on 4 vCPUs (AMD EPYC).", "r²SCAN single point with band energies, 2 runs (8 atoms, 54 k-points): 8 s (bands at 8 k-points) and 14 s (bands at 76 k-points) on 4 vCPUs (AMD EPYC).", "r²SCAN+SOC single point with band energies, 4 runs (8 atoms, 54 k-points): from 10 s (bands at 12 k-points) to 17 s (bands at 73 k-points) on 16 vCPUs (AMD EPYC), summing to 60 s.", "Gaussian-process model of a hybrid's correction to the bands, 3 runs: 1 to 2 s each on 4 vCPUs (Intel Xeon), summing to 4 s.", "HSE06+SOC single point with band energies, 2 runs (8 atoms, 45 k-points, light settings): 62 s (bands at 13 k-points) and 71 s (bands at 18 k-points) on 16 vCPUs (AMD EPYC).", "BoltzTraP2, band interpolation and Boltzmann transport (8 atoms, 10 bands, 196 irreducible k-points): 6 s on 4 vCPUs (Intel Xeon).", "BoltzTraP2, band interpolation and search for valleys (8 atoms, 10 bands, 196 irreducible k-points): 3 s on 4 vCPUs (Intel Xeon).", "Together these used 55 vCPU-minutes."]}}